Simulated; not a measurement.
{"formula": "Y2RuAl3", "space_group": "P6_3/mmc", "property": "electric field gradients and quadrupole couplings", "method": {"name": "r²SCAN", "program": "dft", "known_error": "In our tests on 74 crystals, 83 quadrupole couplings of various elements lay typically 10% from the measured ones, and within 25% four times in five, though small ones can be far off."}, "notes": ["The gradients are for atoms at rest. Vzz is the tensor's principal value of largest size. A coupling is the size of eQVzz/h, for the isotope's tabulated quadrupole moment Q (Stone, IAEA, INDC(NDS)-0833, 2021)."], "caution": "Some of these results are doubtful; see the notes after them.", "values": {"sites": {"Y": {"Vzz_1e21_V_per_m2": 6.69, "asymmetry": 0.0}, "Ru": {"Vzz_1e21_V_per_m2": 1.2, "asymmetry": 0.0, "isotope": "101Ru", "quadrupole_coupling_size_MHz": 13.3, "highest_NQR_line_MHz": 3.99}, "Al": {"Vzz_1e21_V_per_m2": -2.24, "asymmetry": 0.06, "Vzz_axis": "along c", "isotope": "27Al", "quadrupole_coupling_size_MHz": 7.94, "highest_NQR_line_MHz": 2.38}}}, "structure": {"cell": {"a": 5.502, "c": 8.778}, "sites": [["Y", "4f", "1/3", "2/3", 0.0541], ["Ru", "2a", 0, 0, 0], ["Al", "6h", 0.8384, 0.6768, 0.25]], "relaxed_in": "r²SCAN", "starting_structure": "a calculated one from the Alexandria database"}, "ground_state": {"method": "r²SCAN", "program": "dft", "energy_above_hull_meV_per_atom": 0, "magnetic_order": "none"}, "notes_on_the_results": {"notes": ["By Löwdin's projections, Al's p orbital along the axis of Vzz holds 0.91 electrons, and the two across it 0.75 each on average. These counts move charge from anions to cations, so they compare only between sites with like neighbours, and to about 0.03 electron. In our tests an imbalance of under 0.2 electron followed the gradient poorly.", "At Y and Ru, a coarser mesh of k-points may change the gradient by up to a quarter, or by 0.04 × 10²¹ V/m² where it is small."]}, "run_times": {"this_property": ["r²SCAN single point with electric field gradients (12 atoms, 1,152 k-points): 8 s on 16 vCPUs (AMD EPYC).", "r²SCAN single point with electric field gradients (12 atoms, 486 k-points): 16 s on 4 vCPUs (AMD EPYC).", "r²SCAN single point (12 atoms, 486 k-points): 22 s on 4 vCPUs (AMD EPYC).", "Together these used 4.7 vCPU-minutes."]}}